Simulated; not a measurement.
{"formula": "LiCdInCl6", "space_group": "P-31c", "property": "Bader charges", "method": {"name": "r²SCAN, with Bader's analysis of the density", "program": "our DFT code", "known_error": "In our tests on over 100 crystals, our DFT code's and VASP's mean charges of an element differed by 0.01 e in the median, and by about 0.3 e at most, in perchlorates, where our DFT code's match a calculation with all the electrons."}, "notes": ["A Bader charge is not an oxidation state: in a salt it's usually smaller, and in an alloy it also counts how the atoms share the space.", "Our own script averages the atoms' charges, and gives any maximum of the density on a bond between two like atoms of a non-metal or metalloid to those atoms.", "The remaining notes are on the crystal's structure and ground state.", "The gap of a halide in r²SCAN is typically 25 to 35% too narrow, by our tests."], "structure": {"cell": {"a": 6.396, "c": 11.664}, "sites": [["Li", "2c", "1/3", "2/3", 0.25], ["Cd", "2b", 0, 0, 0], ["In", "2d", "2/3", "1/3", 0.25], ["Cl", "12i", 0.0013, 0.3452, 0.6275]], "relaxed_in": "r²SCAN", "starting_structure": "a calculated one from the Alexandria database"}, "values": {"mean_charges_e": {"Li": 0.91, "Cd": 1.27, "In": 1.76, "Cl": -0.66}, "mean_basin_volumes_Å3": {"Li": 3.6, "Cd": 16.3, "In": 13.6, "Cl": 28.8}}, "ground_state": {"method": "r²SCAN", "program": "our DFT code", "energy_above_hull_meV_per_atom": 27, "magnetic_order": "none"}, "run_times": {"this_property": ["Our DFT code, r²SCAN single point with Bader charges (18 atoms, 144 k-points): 44 s on 4 vCPUs (Intel Xeon)."]}}